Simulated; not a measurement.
{"formula": "Ti2O3", "space_group": "Cc", "property": "electric field gradients and quadrupole couplings", "method": {"name": "r²SCAN+U (U = 1.4 eV on Ti)", "program": "dft", "known_error": "In our tests on 74 crystals, none a known magnet or with a U, 83 quadrupole couplings lay typically 10% from the measured ones, but small ones can be far off, and in four salts with nearly degenerate d orbitals Fe's Mössbauer splittings were mostly 1.6 to 3 times too large."}, "notes": ["The gradients are for atoms at rest. Vzz is the tensor's principal value of largest size. A coupling is the size of eQVzz/h, for the isotope's tabulated quadrupole moment Q (Stone, IAEA, INDC(NDS)-0833, 2021). A site's number counts its element's sites in the structure's order.", "The gradients are those of the magnetic state, whose order, uneven filling of the orbitals or slight distortion can give a site a gradient or an asymmetry that the structure's symmetry forbids. Where it makes a site's atoms differ, the largest is given. An NQR line leaves out the hyperfine field of that order, which would split it.", "The remaining notes are on the crystal's structure and ground state.", "r²SCAN+U can choose the wrong magnetic order, or give one to a crystal that really has none.", "A U can give moments to a compound with one d electron that really has none, as it does the metal SrVO₃, and VO₂, whose ions really pair.", "With a U, an order of the d orbitals can distort a crystal far more than it really does."], "caution": "Some of these results are doubtful; see the notes after them.", "values": {"sites": {"Ti1": {"Vzz_1e21_V_per_m2": 5.09, "asymmetry": 0.44, "Vzz_axis": "at 31° to its shortest bond (to O)", "isotope": "49Ti", "quadrupole_coupling_size_MHz": 30.4, "highest_NQR_line_MHz": 6.39}, "Ti2": {"Vzz_1e21_V_per_m2": 3.67, "asymmetry": 0.42, "Vzz_axis": "at 30° to its shortest bond (to O)", "isotope": "49Ti", "quadrupole_coupling_size_MHz": 21.9, "highest_NQR_line_MHz": 4.62}, "Ti3": {"Vzz_1e21_V_per_m2": -5.28, "asymmetry": 0.84, "Vzz_axis": "at 59° to its shortest bond (to O)", "isotope": "49Ti", "quadrupole_coupling_size_MHz": 31.5, "highest_NQR_line_MHz": 6.25}, "Ti4": {"Vzz_1e21_V_per_m2": 2.9, "asymmetry": 0.28, "Vzz_axis": "towards a neighbouring O", "isotope": "49Ti", "quadrupole_coupling_size_MHz": 17.3, "highest_NQR_line_MHz": 3.68}, "O1": {"Vzz_1e21_V_per_m2": 1.95, "asymmetry": 0.44, "isotope": "17O", "quadrupole_coupling_size_MHz": 1.21, "highest_NQR_line_MHz": 0.35}, "O2": {"Vzz_1e21_V_per_m2": -1.01, "asymmetry": 0.93, "isotope": "17O", "quadrupole_coupling_size_MHz": 0.627, "highest_NQR_line_MHz": 0.168}, "O3": {"Vzz_1e21_V_per_m2": -1.26, "asymmetry": 0.75, "isotope": "17O", "quadrupole_coupling_size_MHz": 0.781, "highest_NQR_line_MHz": 0.215}, "O4": {"Vzz_1e21_V_per_m2": -1.38, "asymmetry": 0.98, "isotope": "17O", "quadrupole_coupling_size_MHz": 0.857, "highest_NQR_line_MHz": 0.227}, "O5": {"Vzz_1e21_V_per_m2": 1.76, "asymmetry": 0.52, "isotope": "17O", "quadrupole_coupling_size_MHz": 1.09, "highest_NQR_line_MHz": 0.311}, "O6": {"Vzz_1e21_V_per_m2": -1.26, "asymmetry": 0.93, "isotope": "17O", "quadrupole_coupling_size_MHz": 0.777, "highest_NQR_line_MHz": 0.208}}}, "structure": {"cell": {"a": 5.238, "b": 9.109, "c": 9.579, "beta": 91.09}, "sites": [["Ti", "4a", 0, 0.0042, 0], ["Ti", "4a", 0.0028, 0.3293, 0.4614], ["Ti", "4a", 0.0046, 0.3311, 0.7489], ["Ti", "4a", 0.0049, 0.3396, 0.0358], ["O", "4a", 0.1455, 0.1756, 0.6084], ["O", "4a", 0.1616, 0.4732, 0.6145], ["O", "4a", 0.1863, 0.1662, 0.1052], ["O", "4a", 0.3203, 0.3491, 0.8908], ["O", "4a", 0.3528, 0.0146, 0.393], ["O", "4a", 0.3604, 0.3143, 0.3821]], "relaxed_in": "r²SCAN+U (U = 1.4 eV on Ti)", "starting_structure": "a calculated one from the Materials Project"}, "ground_state": {"method": "r²SCAN+U", "program": "dft", "energy_above_hull_meV_per_atom": 68, "magnetic_order": "antiferromagnetic", "kind_of_order_is_decided_in_this_method": false}, "notes_on_the_results": {"notes": ["Where the asymmetry is near 1, Vzz's sign and axis say little.", "The remaining notes are on the crystal's structure and ground state.", "The crystal's relaxation began in space group P-31c with 20 atoms in the primitive cell, and didn't keep that symmetry.", "The crystal lies 68 meV per atom above another structure of this formula, one from OQMD in space group Immm.", "Another structure of this formula, one from the Materials Project in space group C2/c, lies 56 meV per atom below the crystal.", "The magnetic order is undecided, since the lowest states are too close to rank with confidence.", "The electrons with a U may settle in several states, and this is the lowest that a search found in this cell."]}, "run_times": {"this_property": ["r²SCAN+U single point with electric field gradients (20 atoms, 160 k-points, spin-polarised): 2.9 min on 16 vCPUs (Intel Xeon)."]}}